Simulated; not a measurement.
{"formula": "Ba7Ag(BO3)6", "space_group": "P-1", "property": "band gap and magnetic moments under pressure", "method": {"name": "r²SCAN, from cells of slightly less and more volume with the shape and atoms relaxed, at 0 K", "program": "dft", "known_error": "In our tests of r²SCAN on nine mostly stiff crystals without moments, the gap's dE/d ln V was on average 1.0 eV from the measured one and its dE/dP 7 meV per GPa, though a soft crystal's error per GPa can be many times that, and those tests say nothing of a magnet's slopes."}, "notes": ["The remaining notes are on the crystal's structure and ground state.", "r²SCAN can choose the wrong magnetic order, or give one to a crystal that really has none."], "caution": "The crystal's structure or ground state is in some doubt; see the notes after the results.", "structure": {"cell": {"a": 8.102, "b": 8.13, "c": 8.47, "alpha": 106.38, "beta": 105.25, "gamma": 105.46}, "sites": [["Ag", "1a", 0, 0, 0], ["Ba", "1h", 0.5, 0.5, 0.5], ["Ba", "2i", 0.1569, 0.7754, 0.6682], ["Ba", "2i", 0.2338, 0.3409, 0.8431], ["Ba", "2i", 0.3282, 0.8418, 0.2296], ["B", "2i", 0.1198, 0.4371, 0.1904], ["B", "2i", 0.1933, 0.1127, 0.4607], ["B", "2i", 0.4373, 0.1906, 0.1085], ["O", "2i", 0.0147, 0.7389, 0.9265], ["O", "2i", 0.0562, 0.5484, 0.2925], ["O", "2i", 0.0694, 0.9767, 0.3009], ["O", "2i", 0.1942, 0.2885, 0.5082], ["O", "2i", 0.258, 0.0793, 0.9816], ["O", "2i", 0.2933, 0.4922, 0.19], ["O", "2i", 0.3107, 0.0626, 0.5702], ["O", "2i", 0.4476, 0.7167, 0.9565], ["O", "2i", 0.4905, 0.1916, 0.275]], "relaxed_in": "r²SCAN", "starting_structure": "a guess, made by putting other elements into another crystal's structure, and relaxing or resizing it with learned potentials"}, "values": {"gap_slope_with_pressure_meV_per_GPa": 54.6, "gap_slope_with_log_volume_eV": -3.23, "least_direct_gap_slope_with_log_volume_eV": -3.2, "log_moment_slope_with_log_volume": null, "hydrostatic_bulk_modulus_GPa": 59.1}, "ground_state": {"method": "r²SCAN", "program": "dft", "energy_above_hull_meV_per_atom": 13, "band_gap_eV": 0.16, "magnetic_order": "ferromagnetic", "kind_of_order_is_decided_in_this_method": false}, "notes_on_the_results": {"notes": ["With 1% less and more volume (steps of 0.01 in ln V), and the shape and atoms relaxed, in the same magnetic order, the pressure changes by +0.61 and −0.57 GPa, which is a bulk modulus of 59.1 GPa. Each 1% of volume changes a by 0.32%, b by 0.35% and c by 0.49%, and the angles too.", "The r²SCAN gap changes by +34 meV when squeezed and by −31 meV when stretched, so dE/d ln V is −3.23 eV and dE/dP is 54.6 meV per GPa.", "The least direct gap changes by +33 meV when squeezed and by −31 meV when stretched, so its dE/d ln V is −3.20 eV and its dE/dP is 54.2 meV per GPa.", "The moments are too weak for a slope, at 0.037 μB per atom. From the squeezed cell to the stretched one, the integral of the spin density's size is 0.037, 0.037 and 0.037 μB per atom.", "The remaining notes are on the crystal's structure and ground state.", "The crystal's relaxation began in space group R-3 with 32 atoms in the primitive cell, and didn't keep that symmetry.", "The magnetic order is undecided, since the lowest states are too close to rank with confidence.", "In r²SCAN, a gap as narrow as this crystal's is often half the real one, or less."]}, "run_times": {"this_property": ["r²SCAN relaxation in a fixed cell, 9 runs (32 atoms, 96 k-points, spin-polarised): from 58 s (1 step) to 2.9 min (6 steps) on 16 vCPUs (AMD EPYC), summing to 19 min.", "r²SCAN single point with band energies, 3 runs (32 atoms, 96 k-points, bands at 201 k-points, spin-polarised): 1.9 to 2.0 min each on 16 vCPUs (AMD EPYC), summing to 5.9 min.", "Together these used 6.6 vCPU-hours."]}}